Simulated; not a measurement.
{"formula": "Y2Co7", "space_group": "R-3m", "property": "Bader charges", "method": {"name": "r²SCAN, with Bader's analysis of the density", "program": "our DFT code", "known_error": "In our tests on over 100 crystals, our DFT code's and VASP's mean charges of an element differed by 0.01 e in the median, and by about 0.3 e at most, in perchlorates, where our DFT code's match a calculation with all the electrons."}, "notes": ["Sites are numbered by element in the order of the structure's list, and are given only where an element's atoms differ by 0.05 e or more.", "A Bader charge is not an oxidation state: in a salt it's usually smaller, and in an alloy it also counts how the atoms share the space.", "Our own script averages the atoms' charges, and gives any maximum of the density on a bond between two like atoms of a non-metal or metalloid to those atoms.", "Electrons between the atoms, as in an electride, count as an atom's unless the density has a maximum there.", "The remaining notes are on the crystal's structure and ground state.", "r²SCAN puts the magnetic metals Cr, Fe and Co too low in energy beside many of their compounds, so one that has been made can seem unstable, most of all where that element is among its competing phases.", "r²SCAN can give a metal moments that are too large, or that the real one lacks, and can choose the wrong order."], "values": {"mean_charges_e": {"Y": 1.58, "Co": -0.45}, "charges_of_unlike_sites_e": {"Y1": 1.49, "Y2": 1.67, "Co1": -0.7, "Co2": -0.34, "Co3": -0.34, "Co4": -0.35, "Co5": -0.53}, "mean_basin_volumes_Å3": {"Y": 14.5, "Co": 14.4}}, "structure": {"cell": {"a": 5.018, "c": 35.619}, "sites": [["Y", "6c", 0, 0, 0.3504], ["Y", "6c", 0, 0, 0.4481], ["Co", "3a", 0, 0, 0], ["Co", "6c", 0, 0, 0.1145], ["Co", "6c", 0, 0, 0.2234], ["Co", "9d", 0.5, 0, 0.5], ["Co", "18h", 0.1615, 0.8385, 0.9416]], "relaxed_in": "r²SCAN", "starting_structure": "a calculated one from the Materials Project"}, "ground_state": {"method": "r²SCAN", "program": "our DFT code", "energy_above_hull_meV_per_atom": 35, "magnetic_order": "ferromagnetic"}, "run_times": {"this_property": ["Our DFT code, r²SCAN single point with Bader charges (18 atoms, 432 k-points, spin-polarised): 71 s on 16 vCPUs (AMD EPYC)."]}}